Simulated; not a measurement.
{"formula": "SrLa14Y", "space_group": "P4/mmm", "property": "relaxed structure and formation energy", "method": {"name": "r²SCAN", "program": "dft", "known_error": "On alloys and other crystals with few anions or none in our tests, it missed measured formation enthalpies by 0.05 eV per atom and volumes by 1.5% on average. Its competing phases and elements may have used any of our builds. Put on one zero, their energies agreed within 0.13 meV per atom in nine of ten, but about one magnetic run in fifty ended in another state."}, "notes": ["A learned potential took the relaxation's first steps, and DFT finished it. No distortion of lower symmetry was looked for, except any that an order of spins or orbitals brings, so the crystal may be unstable against one.", "The hull is built from a list of measured and predicted phases of these elements, in the same method. Most of those were relaxed by a learned potential and then loosely by DFT, which in a few left the potential's cell as it was.", "In our tests the cohesive energies of 22 transition metals missed by 0.4 eV per atom on average, and a compound carries its elements' errors in proportion.", "The states at the Fermi level are averaged over about 0.1 eV.", "A label such as La1 counts that element's sites, in the structure's order.", "Our list of phases has no other structure of this formula, so none was compared.", "r²SCAN can give a metal moments that are too large, or that the real one lacks, and can choose the wrong order."], "structure": {"cell": {"a": 7.641, "c": 10.685}, "sites": [["Sr", "1a", 0, 0, 0], ["La", "1b", 0, 0, 0.5], ["La", "1d", 0.5, 0.5, 0.5], ["La", "2e", 0, 0.5, 0.5], ["La", "2f", 0, 0.5, 0], ["La", "8r", 0.2583, 0.2583, 0.257], ["Y", "1c", 0.5, 0.5, 0]], "relaxed_in": "r²SCAN", "before_relaxation": {"source": "a calculated one from the Alexandria database", "space_group": "P4/mmm", "cell": {"a": 7.496, "c": 10.54}, "sites": [["Sr", "1a", 0, 0, 0], ["La", "1b", 0, 0, 0.5], ["La", "1d", 0.5, 0.5, 0.5], ["La", "2e", 0, 0.5, 0.5], ["La", "2f", 0, 0.5, 0], ["La", "8r", 0.2585, 0.2585, 0.2555], ["Y", "1c", 0.5, 0.5, 0]]}}, "values": {"formation_energy_eV_per_atom": 0.019, "energy_above_hull_meV_per_atom": 19, "cohesive_energy_eV_per_atom": 3.79, "band_gap_eV": 0.0, "states_at_fermi_level_per_eV_per_atom": 1.16, "unenhanced_sommerfeld_coefficient_mJ_per_K2_per_mol_of_atoms": 2.75, "density_g_per_cm3": 5.65, "volume_Å3_per_atom": 39.0, "magnetic_order": "antiferromagnetic", "kind_of_order_is_decided_in_this_method": true, "net_moment_μB_per_formula_unit": 0.0, "dimensions_of_bonding": 3, "is_polar": false, "nearest_neighbours_Å": {"La–La": 3.68, "La–Y": 3.79, "Sr–La": 3.82}, "neighbours": {"Sr": "12 La (4 at 3.82 and 8 at 3.92 Å) [cuboctahedron]", "La1": "12 La (8 at 3.81 and 4 at 3.82 Å) [cuboctahedron]", "La2": "12 La (8 at 3.68 and 4 at 3.82 Å) [cuboctahedron]", "La3": "12 La (8 at 3.75 and 4 at 3.82 Å) [cuboctahedron]", "La4": "2 Sr at 3.82 Å, 2 Y at 3.82 Å and 8 La at 3.85 Å [cuboctahedron]", "La5": "10 La at 3.68 to 3.95 Å, 1 Y at 3.79 Å and 1 Sr at 3.92 Å [cuboctahedron]", "Y": "12 La (8 at 3.79 and 4 at 3.82 Å) [cuboctahedron]"}, "lowest_mixture_of_other_formulas": [{"formula": "La", "share_of_atoms": 0.875}, {"formula": "Sr", "share_of_atoms": 0.062}, {"formula": "Y", "share_of_atoms": 0.062}], "energy_above_that_mixture_meV_per_atom": 19}, "notes_on_the_results": {"notes": ["The formation energy is relative to fcc Sr (ferromagnetic in r²SCAN, unlike the real metal; the moments lower that metal by about 8 meV per Sr atom), double hcp La and hcp Y (ferromagnetic in r²SCAN, unlike the real metal; the moments lower that metal by about 40 meV per Y atom)."]}, "run_times": {"relaxation_and_ground_state": ["The learned potential PET-MAD, first guess at the structure, which DFT may not use (16 atoms): 14 s on 4 vCPUs (Intel Xeon).", "r²SCAN single point, 6 runs (16 atoms): from 18 s (64 k-points, light settings) to 2.2 min (64 k-points, spin-polarised, light settings) on 4 vCPUs, summing to 8.1 min.", "r²SCAN single point, 7 runs (spin-polarised, light settings): from 30 s (16 atoms, 64 k-points) to 2.5 min (32 atoms, 32 k-points) on 16 vCPUs, summing to 8.4 min.", "r²SCAN relaxation, 6 runs (spin-polarised): from 1.7 min (16 atoms, 64 k-points, 6 steps) to 5.0 min (16 atoms, 392 k-points, 4 steps) on 16 vCPUs, summing to 16 min.", "r²SCAN single point with band energies (32 atoms, 196 k-points, bands at 64 k-points, spin-polarised): 3.6 min on 16 vCPUs (AMD EPYC).", "Together these used 8.1 vCPU-hours."]}}